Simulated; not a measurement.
{"formula": "Mg8PdCu2", "space_group": "Immm", "property": "relaxed structure and formation energy", "method": {"name": "r²SCAN", "program": "dft", "known_error": "On alloys and other crystals with few anions or none in our tests, it missed measured formation enthalpies by 0.05 eV per atom and volumes by 1.5% on average. Its competing phases and elements may have used any of our builds. Put on one zero, their energies agreed within 0.13 meV per atom in nine of ten, but about one magnetic run in fifty ended in another state."}, "notes": ["A learned potential took the relaxation's first steps, and DFT finished it. No distortion of lower symmetry was looked for, except any that an order of spins or orbitals brings, so the crystal may be unstable against one.", "The hull is built from a list of measured and predicted phases of these elements, in the same method. Most of those were relaxed by a learned potential and then loosely by DFT, which in a few left the potential's cell as it was.", "In our tests the cohesive energies of 22 transition metals missed by 0.4 eV per atom on average, and a compound carries its elements' errors in proportion.", "The states at the Fermi level are averaged over about 0.1 eV.", "A label such as Mg1 counts that element's sites, in the structure's order.", "The formation energy is relative to hcp Mg, fcc Pd (ferromagnetic in r²SCAN, unlike the real metal; the moments lower that metal by about 10 meV per Pd atom) and fcc Cu.", "Our list of phases has no other structure of this formula, so none was compared."], "structure": {"cell": {"a": 4.441, "b": 7.385, "c": 12.328}, "sites": [["Mg", "4g", 0, 0.3091, 0], ["Mg", "4i", 0, 0, 0.1423], ["Mg", "8l", 0, 0.2189, 0.3426], ["Pd", "2b", 0, 0.5, 0.5], ["Cu", "4j", 0.5, 0, 0.3061]], "relaxed_in": "r²SCAN", "before_relaxation": {"source": "a calculated one from the Alexandria database", "space_group": "Immm", "cell": {"a": 4.445, "b": 7.48, "c": 12.413}, "sites": [["Mg", "4g", 0, 0.3091, 0], ["Mg", "4i", 0, 0, 0.1424], ["Mg", "8l", 0, 0.2183, 0.3424], ["Pd", "2b", 0, 0.5, 0.5], ["Cu", "4j", 0.5, 0, 0.3057]]}}, "values": {"formation_energy_eV_per_atom": -0.147, "energy_above_hull_meV_per_atom": 62, "cohesive_energy_eV_per_atom": 2.47, "band_gap_eV": 0.0, "states_at_fermi_level_per_eV_per_atom": 0.34, "unenhanced_sommerfeld_coefficient_mJ_per_K2_per_mol_of_atoms": 0.79, "density_g_per_cm3": 3.52, "volume_Å3_per_atom": 18.38, "magnetic_order": "none", "dimensions_of_bonding": 3, "is_polar": false, "nearest_neighbours_Å": {"Mg–Cu": 2.77, "Mg–Pd": 2.83}, "neighbours": {"Mg1": "2 Cu at 2.78 Å, 7 Mg (1 at 2.82, 2 at 2.88 and 4 at 2.96 Å) and 2 Pd at 3.18 Å", "Mg2": "2 Pd at 2.83 Å, 8 Mg (2 at 2.88, 2 at 2.95 and 4 at 3.05 Å) and 2 Cu at 3.00 Å [cuboctahedron]", "Mg3": "3 Cu (1 at 2.77 and 2 at 2.78 Å), 1 Pd at 2.84 Å and 8 Mg at 2.95 to 3.23 Å", "Pd": "12 Mg (4 at 2.83, 4 at 2.84 and 4 at 3.18 Å) [cuboctahedron]", "Cu": "10 Mg (2 at 2.77, 6 at 2.78 and 2 at 3.00 Å)"}, "shortest_distances_of_other_pairs_Å": {"Pd–Cu": 3.77}, "lowest_mixture_of_other_formulas": [{"formula": "Mg2Cu", "space_group": "Fddd", "share_of_atoms": 0.545, "formation_energy_eV_per_atom": -0.095, "structure_is_from": "the Materials Project"}, {"formula": "Mg26Pd7", "space_group": "Fm-3", "share_of_atoms": 0.429, "formation_energy_eV_per_atom": -0.366, "structure_is_by_analogy": true}, {"formula": "Mg", "share_of_atoms": 0.026}], "energy_above_that_mixture_meV_per_atom": 62}, "notes_on_the_results": {"notes": ["No moments survive from a start with parallel spins."]}, "run_times": {"relaxation_and_ground_state": ["The learned potential PET-MAD, first guess at the structure, which DFT may not use (11 atoms): 12 s on 4 vCPUs (AMD EPYC).", "r²SCAN single point, 4 runs (11 atoms): from 11 s (192 k-points, light settings) to 29 s (48 k-points, spin-polarised) on 4 vCPUs (Intel Xeon), summing to 87 s.", "r²SCAN relaxation, 2 runs (11 atoms): 14 s (192 k-points, 6 steps) and 19 s (480 k-points, 5 steps) on 16 vCPUs (Intel Xeon).", "r²SCAN single point with band energies (11 atoms, 240 k-points, bands at 193 k-points): 13 s on 16 vCPUs (Intel Xeon).", "Together these used 19 vCPU-minutes."]}}